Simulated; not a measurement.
{"formula": "AlVO4", "space_group": "Cmcm", "property": "phonon spectrum", "method": {"name": "harmonic phonons by finite displacements in r²SCAN", "program": "The DFT code for the forces and phonopy 4.13 for the interpolation, with our own scripts for the force constants and sums", "known_error": "In our tests of r²SCAN on insulators without moments, the highest optical frequency at Γ, without any longitudinal shift, was typically 1.3% from the measured one (91 crystals) and the entropy at 298 K 1.2% (62), with nine in ten within about 6 and 4%, but one soft polar mode was 30% too low."}, "notes": ["The force constants are from frozen waves at 12 distinct wavevectors, on a superlattice that is at least 16 Å across.", "The LO–TO splitting is from Born charges and ε∞ found by perturbation theory with r²SCAN.", "The optical frequencies at Γ are without the shift of the longitudinal modes.", "The sums over the modes are given whether or not the crystal survives to each temperature, and leave out anharmonicity and thermal expansion.", "An instability between the calculated wavevectors could be missed, as could a weak one to a uniform strain.", "The Debye temperature is that of a Debye spectrum with the same mean frequency, and can lie far from the usual one, which rests on the sound waves.", "The dispersion's lines are in the reciprocal axes of the conventional cell, and run from Γ up to the wave that doubles the primitive cell. A point with * is interpolated, which is least sure for the lowest branches, and can make a real mode imaginary. At ζ = 0 the longitudinal modes have their shift for that direction.", "Wavevectors q are in the reciprocal axes of the conventional cell. After ≡ comes the shortest equivalent one.", "The remaining notes are on the crystal's structure and ground state.", "In our tests on thirteen oxides of pentavalent V, the gap in r²SCAN was from 13% narrower than the measured one to 30% wider, and more often wider."], "caution": "The crystal's structure or ground state is in some doubt; see the notes after the results.", "structure": {"cell": {"a": 5.497, "b": 8.067, "c": 5.822}, "sites": [["Al", "4a", 0, 0, 0], ["V", "4c", 0, 0.3578, 0.25], ["O", "8f", 0, 0.2334, 0.0257], ["O", "8g", 0.2286, 0.9807, 0.25]], "relaxed_in": "r²SCAN", "starting_structure": "a calculated one from the Alexandria database"}, "values": {"has_imaginary_modes": false, "highest_frequency_cm-1": 1060, "optical_frequencies_at_gamma_cm-1": [190, 214, 243, 249, 252, 255, 265, 289, 308, 310, 349, 380, 388, 410, 413, 424, 436, 438, 447, 462, 473, 487, 494, 501, 536, 660, 689, 783, 792, 920, 964, 971, 989], "highest_longitudinal_frequency_at_gamma_cm-1": 1060, "frequencies_at_zone_boundary_cm-1": {"q = (1/2, 1/2, 0)": [112, 133, 167, 195, 206, 242, 248, 266, 286, 292, 295, 325, 333, 336, 339, 359, 365, 392, 403, 414, 453, 457, 469, 470, 479, 521, 522, 567, 711, 757, 803, 845, 939, 942, 994, 1005], "q = (0, 0, 1/2)": [123, 123, 131, 131, 170, 170, 258, 258, 293, 293, 323, 323, 358, 358, 384, 384, 405, 405, 411, 411, 428, 428, 457, 457, 490, 490, 574, 574, 674, 674, 784, 784, 967, 967, 1011, 1011], "q = (1, 0, 0) ≡ (0, 1, 0)": [140, 164, 185, 186, 202, 244, 244, 248, 254, 262, 286, 290, 303, 314, 338, 338, 376, 382, 403, 421, 444, 453, 482, 485, 495, 523, 561, 570, 679, 713, 838, 849, 930, 949, 984, 1038], "q = (1/2, 1/2, 1/2)": [149, 149, 173, 173, 238, 238, 259, 259, 275, 275, 328, 328, 345, 345, 370, 370, 391, 391, 411, 411, 432, 432, 453, 453, 498, 498, 533, 533, 720, 720, 820, 820, 957, 957, 995, 995], "q = (1, 0, 1/2) ≡ (0, 1, 1/2)": [150, 150, 175, 175, 249, 249, 257, 257, 260, 260, 289, 289, 343, 343, 352, 352, 394, 394, 395, 395, 442, 442, 468, 468, 505, 505, 535, 535, 695, 695, 838, 838, 959, 959, 1006, 1006]}, "dispersion_cm-1": {"(ζ, 0, 0)": {"ζ = 0": [0, 0, 0, 190, 214, 243, 249, 252, 255, 265, 295, 308, 310, 351, 380, 388, 410, 413, 424, 438, 447, 462, 473, 487, 494, 501, 536, 547, 660, 783, 792, 889, 920, 964, 971, 989], "ζ = 1/2": [119, 137, 173, 211, 212, 217, 242, 257, 274, 307, 307, 311, 319, 348, 350, 363, 381, 394, 399, 413, 427, 463, 475, 479, 502, 505, 531, 535, 712, 747, 802, 880, 934, 947, 978, 1005], "ζ = 1": [140, 164, 185, 186, 202, 244, 244, 248, 254, 262, 286, 290, 303, 314, 338, 338, 376, 382, 403, 421, 444, 453, 482, 485, 495, 523, 561, 570, 679, 713, 838, 849, 930, 949, 984, 1038]}, "(0, ζ, 0)": {"ζ = 0": [0, 0, 0, 190, 214, 243, 249, 252, 255, 265, 289, 308, 310, 349, 380, 395, 410, 413, 436, 438, 447, 453, 462, 473, 487, 494, 534, 613, 660, 689, 783, 835, 920, 964, 971, 1060], "ζ = 1/2": [88, 99, 141, 186, 227, 233, 242, 245, 247, 275, 287, 305, 327, 332, 344, 346, 391, 416, 419, 441, 444, 452, 455, 475, 506, 511, 534, 590, 670, 701, 822, 839, 925, 957, 976, 1049], "ζ = 1": [140, 164, 185, 186, 202, 244, 244, 248, 254, 262, 286, 290, 303, 314, 338, 338, 376, 382, 403, 421, 444, 453, 482, 485, 495, 523, 561, 570, 679, 713, 838, 849, 930, 949, 984, 1038]}, "(0, 0, ζ)": {"ζ = 0": [0, 0, 0, 190, 214, 249, 252, 252, 255, 271, 289, 308, 310, 349, 380, 388, 410, 413, 424, 436, 438, 447, 465, 487, 494, 501, 536, 572, 660, 689, 783, 792, 964, 971, 989, 1025], "ζ = 1/4*": [59, 71, 98, 183, 184, 205, 239, 276, 279, 287, 301, 310, 338, 355, 360, 392, 412, 422, 427, 427, 432, 437, 446, 476, 483, 498, 558, 575, 664, 685, 782, 789, 965, 970, 997, 1021], "ζ = 1/2": [123, 123, 131, 131, 170, 170, 258, 258, 293, 293, 323, 323, 358, 358, 384, 384, 405, 405, 411, 411, 428, 428, 457, 457, 490, 490, 574, 574, 674, 674, 784, 784, 967, 967, 1011, 1011]}}, "density_of_states": {"bin_width_cm-1": 100, "percent_of_modes": [1, 11, 18, 19, 22, 7, 2, 4, 5, 9, 2]}, "mean_frequency_cm-1": 461, "mean_frequency_by_element_cm-1": {"Al": 384, "V": 427, "O": 489}, "debye_temperature_of_the_mean_frequency_K": 885, "widest_gap_cm-1": 47, "branch_groups": [{"branches": 28, "range_cm-1": [0, 613], "kinetic_energy_percent": {"O": 64, "Al": 21, "V": 15}}, {"branches": 4, "range_cm-1": [660, 890], "kinetic_energy_percent": {"O": 76, "V": 21}}, {"branches": 4, "range_cm-1": [920, 1060], "kinetic_energy_percent": {"O": 77, "V": 22}}], "zero_point_energy_meV_per_atom": 85.8, "vibrational_free_energy_meV_per_atom": {"50 K": 86, "100 K": 85, "200 K": 80, "298 K": 69, "600 K": 2, "1000 K": -139}, "vibrational_entropy_J_per_K_mol_atoms": {"50 K": 0.3, "100 K": 2.1, "200 K": 8.0, "298 K": 13.8, "600 K": 27.7, "1000 K": 39.5}, "isochoric_heat_capacity_J_per_K_mol_atoms": {"50 K": 1.0, "100 K": 4.8, "200 K": 12.4, "298 K": 16.8, "600 K": 22.1, "1000 K": 23.8}, "isochoric_specific_heat_at_298_K_J_per_g_K": 0.712, "mean_on_site_force_constant_N_per_m": {"Al": 265, "V": 812, "O": 286}, "rms_displacement_along_one_axis_at_298_K_Å": {"Al": 0.065, "V": 0.058, "O": 0.075}, "rms_displacement_along_one_axis_at_0_K_Å": {"Al": 0.044, "V": 0.035, "O": 0.054}, "rms_displacement_by_axis_at_298_K_Å": {"Al": {"a": 0.066, "b": 0.067, "c": 0.061}, "V": {"a": 0.054, "b": 0.057, "c": 0.063}, "O": {"a": 0.076, "b": 0.074, "c": 0.074}}}, "ground_state": {"method": "r²SCAN", "program": "dft", "energy_above_hull_meV_per_atom": 21, "magnetic_order": "none"}, "notes_on_the_results": {"notes": ["The zone's boundary is listed only where a wave doubles the cell. The softest mode there has 44% of its kinetic energy on O, 35% on V and 21% on Al, and moves the atoms mostly along b. O moves furthest.", "The remaining notes are on the crystal's structure and ground state.", "The crystal lies 21 meV per atom above another structure of this formula, one from the Materials Project in space group P-1."]}, "run_times": {"this_property": ["r²SCAN single point, 15 runs (12 atoms, 128 k-points): 15 to 28 s each on 4 vCPUs (AMD EPYC), summing to 6.1 min.", "r²SCAN single point, 100 runs: from 9 s (24 atoms, 64 k-points) to 47 s (48 atoms, 32 k-points) on 16 vCPUs, summing to 36 min.", "r²SCAN DFPT permittivity and Born charges with their ground state (12 atoms, 72 k-points, further k-points of its own for the field's response): 7 s on 16 vCPUs (Intel Xeon).", "phonopy, phonon spectrum and thermal properties from given force constants (12 atoms): 3 s on 4 vCPUs (AMD EPYC).", "phonopy, phonon density of states from given force constants (12 atoms): 2 s on 4 vCPUs (AMD EPYC).", "phonopy, phonon dispersion from given force constants (12 atoms): 1 s on 4 vCPUs (AMD EPYC).", "Together these used 10 vCPU-hours."]}}